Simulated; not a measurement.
{"formula": "Ag2TiTe3", "space_group": "C2/m", "property": "refractive index and optical absorption", "method": {"name": "r²SCAN+rVV10 by independent particles, moved to HSE06's gap, without excitons, local fields, phonons or spin–orbit coupling", "program": "dft", "known_error": "In our tests on 54 crystals with direct gaps over 1.2 eV, it missed the refractive index measured below the gap by 3% on average, while Abbe numbers were about a quarter too high, and absorption near the edge was often only half the measured."}, "notes": ["The onsets share the error of HSE06's gap. In our tests on nine compounds of Cu with an early transition metal, HSE06 was usually too wide, by 0.3 eV on average, and in two such oxides of Ag it was within 0.25.", "Coordinates of k are in the reciprocal axes of the conventional cell.", "The remaining notes are on the crystal's structure and ground state.", "r²SCAN+rVV10 puts Cu's and Ag's filled d levels too high, so such a compound's gap is typically 0.6 to 1.1 eV too narrow, and can close."], "caution": "Some of these results are doubtful; see the notes after them.", "structure": {"cell": {"a": 20.649, "b": 4.11, "c": 7.399, "beta": 90.65}, "sites": [["Ag", "4i", 0.0352, 0, 0.1626], ["Ag", "4i", 0.2924, 0, 0.5467], ["Ti", "4i", 0.3526, 0, 0.9293], ["Te", "4i", 0.1026, 0, 0.8431], ["Te", "4i", 0.2409, 0, 0.191], ["Te", "4i", 0.4216, 0, 0.6256]], "relaxed_in": "r²SCAN+rVV10", "starting_structure": "a calculated one, made by putting other elements into a structure from the Materials Project or the Crystallography Open Database and relaxing it with the learned potential PET-OMat"}, "values": {"refractive_index_at_long_wavelengths": 3.99, "electronic_permittivity": 15.9, "refractive_index_at_589_nm": 3.83, "refractive_index_at_589_nm_by_polarisation": {"along b": 3.16, "at 21° from c": 3.82, "at 20° from a": 4.44}, "birefringence_at_long_wavelengths": 0.497, "birefringence_at_589_nm": 1.281, "abbe_number": null, "onset_of_direct_absorption_at_1_per_μm_eV": 0.88, "onset_above_band_gap_eV": 0.27, "onset_of_direct_absorption_at_10_per_μm_eV": 1.06, "direct_absorption_at_589_nm_per_μm": 33, "efficiency_of_an_ideal_solar_cell_0.5_μm_thick_by_direct_absorption_percent": 16.3}, "ground_state": {"method": "r²SCAN+rVV10", "program": "dft", "energy_above_hull_meV_per_atom": 42, "magnetic_order": "none"}, "notes_on_the_results": {"notes": ["Every transition is moved up by 0.49 eV, which makes the least direct gap 0.87 eV, as in HSE06. The band gap in HSE06 is 0.62 eV, and without phonons nothing is absorbed between the two.", "The transition across r²SCAN+rVV10's least direct gap, at a point near k = (0.83, 0, −0.12), is weak: its Kane energy 2|p|²/m is 0.18 eV, as a mean over polarisations. The first transition at that point whose mean Kane energy is 1 eV or more lies 0.23 eV higher.", "Some polarisation reaches 1 per μm at 0.87 eV, and at 0.99 eV all of them do, a spread of 0.12 eV. The first polarisation lies at 44° from c and the last at 35° from a, 82° apart.", "Up to 8 eV, the mean ε₂, smoothed, has peaks of 12 at 1.4 eV, 15 at 2.7 eV and 7.8 at 6.3 eV.", "Light of 589 nm lies above the direct gap, so the index there is the real part of a complex one, which we haven't tested and which can change fast with the wavelength. The mean index doesn't rise from 656 nm to 486, where it is 4.06 and 3.76, so it has no Abbe number.", "Sunlight (AM1.5G) offers 61.7 mA/cm² above the band gap of 0.62 eV, of which a film 500 nm thick on a mirror, with no reflection at its front, absorbs 52.0 by direct transitions. With only the radiative loss of a perfect absorber with that gap, a film's efficiency would be 16.3%. That is as uncertain as the absorption near the edge.", "The shift exceeds the gap that it corrects, so the strength of the absorption near the edge is uncertain. If p, d or f levels of Te form a band edge, spin–orbit coupling mixes them, which can brighten a weak or forbidden transition, though not one that parity forbids, and can shrink the spread between polarisations.", "Spin–orbit coupling, which is left out, narrows the least direct gap by 0.07 eV, and may move the onsets by as much."]}, "run_times": {"this_property": ["HSE06 single point with band energies, 3 runs (12 atoms, 64 k-points): from 66 s (bands at 11 k-points) to 78 s (bands at 10 k-points) on 16 vCPUs (AMD EPYC), summing to 3.5 min.", "HSE06 single point (12 atoms, 64 k-points): 4.5 min on 16 vCPUs (AMD EPYC).", "r²SCAN+rVV10 single point with independent-particle optics, 2 runs (12 atoms, 135 k-points): 24 s (1 k-point for the optics, 26 empty bands) and 7.6 min (67 empty bands) on 16 vCPUs (AMD EPYC).", "Together these used 4.2 vCPU-hours."]}}